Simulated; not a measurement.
{"formula": "GaPO4", "space_group": "P3_121", "property": "point defect", "of": {"defect": "Al on Ga's site"}, "method": {"name": "r²SCAN supercell at one k-point, searched from several starting structures in PBEsol, corrected for its size, and set against HSE06's band edges", "program": "VASP 6.6.1, with our DFT code for the band edges and the permittivity, and pydefect 0.10.1 for the correction", "known_error": "This sort of defect wasn't checked systematically, but donors' levels deeper than 0.1 eV were 0.4 eV from measured ones on average, and anion vacancies' 0.6 eV; formation energies were 0.5 eV off for Schottky and Frenkel pairs, nearly all in halides, and a like calculation of neutral oxygen vacancies was 0.8 eV off."}, "notes": ["Charges from +2 to −2 were calculated, in a supercell of 72 atoms whose images lie 9.8 Å apart. There, at one mean-value k-point, away from Γ, VASP relaxed 17 defect structures with PBEsol, and then, with r²SCAN, the best at each charge that the defect held. A relaxation stops, often at its first step in the second functional, once it is predicted to gain under 4 meV more in the first or 8 meV in the second, and that gain is counted. One that runs out of steps may have up to 50 meV left. The size correction (after Kumagai and Oba) uses a static permittivity of 5.5 to 5.6 by axis.", "O₂ is taken as no richer than at 1000 K and 1 bar, and all else is at 0 K.", "An electron that might trap itself beside it wasn't sought. Only the nearest neighbours are listed, so longer bonds may be left out. HSE06 often makes so wide a gap too narrow, by a few tenths of an eV or, in the widest, by over 2 eV, so levels may lie further from one edge or both than is given, and one just inside the true gap may be missed. The edges' error also passes into the formation energies of charged states, and of those with a shallow or localised carrier.", "The remaining notes are on the crystal's structure and ground state.", "The gap in r²SCAN is typically 20 to 30% too narrow, by our tests."], "caution": "Some of these results are doubtful; see the notes after them.", "values": {"host_band_gap_eV": 6.68, "stable_charges": [0], "transition_levels": [], "formation_energy_with_fermi_level_at_valence_band_top_eV": {"0": -0.12}, "formation_energy_with_fermi_level_in_mid_gap_eV": -0.12, "growth_for_these_energies": {"favours_the_defect": "most", "chemical_potentials_from_elements_at_0_K_eV": {"Al": -7.58, "Ga": -4.3}, "in_equilibrium_with": ["solid AlPO₄ from the Materials Project"]}}, "structure": {"cell": {"a": 4.904, "c": 11.082}, "sites": [["Ga", "3a", 0.4561, 0, "1/3"], ["P", "3b", 0.4559, 0, "5/6"], ["O", "6c", 0.0886, 0.6808, 0.2746], ["O", "6c", 0.1343, 0.7259, 0.7951]], "relaxed_in": "r²SCAN", "starting_structure": "a measured one from the Crystallography Open Database"}, "ground_state": {"method": "r²SCAN", "program": "our DFT code", "energy_above_hull_meV_per_atom": 0, "magnetic_order": "none"}, "notes_on_the_results": {"notes": ["Its formation energy is below zero at every Fermi level, so either the crystal takes up this defect in bulk, or a competing phase that would limit it isn't listed.", "Aligned by the mean electrostatic potential, HSE06's valence-band top lies 0.86 eV below r²SCAN's, and its conduction-band bottom 0.43 eV above r²SCAN's, whose gap is 5.39 eV with the supercell's settings. Unless it is said below, a deep level stays put while those edges move, so its depth changes by that edge's shift.", "At a charge of 0, it has 4 O at 1.74 Å, where Ga had 4 O at 1.82 Å. At a charge of +1 the defect has the localised hole. 65% of its orbital is on one O, with 28% in all on two more O nearby. The first O's bond to P, of 1.53 Å, lengthens by 0.06 Å, and its bond to Ga, of 1.82 Å, lengthens by 0.15 Å.", "The following capture's numbers are only for information, and aren't settled, since the energy of one of its two charges isn't. At a charge of +1 the defect can capture an electron from the conduction-band bottom, which frees 5.69 eV. The atoms then move, by 2.4 amu^½ Å in mass-weighted distance, and give 1.29 eV to phonons, so the emission peaks at 4.41 eV. Of that relaxation, 0.37 eV is the correction for the cell's size, mostly for the ions' polarisation beyond it. The motion and its forces are only those within the cell. By the forces that set off that motion, the phonons' mean energy is 82 meV, and so the Huang–Rhys factor is 16. That makes the band 0.76 eV wide at half its height in the cold, and 0.80 eV at 300 K. The two states' parabolas cross 3.8 eV up, which is the classical barrier to capture without light. Any error in HSE06's gap passes into these energies.", "A hole traps itself beside it by 0.99 eV, and in the perfect crystal by 0.93 eV, so the defect hardly binds it, and the energy and levels at a charge of +1 aren't counted.", "These numbers aren't settled, and are only for information. With the Fermi level at the valence-band top, the formation energy came out at 0.83 eV at a charge of +2 and −1.11 eV at +1. A localised carrier's energy is from an orbital of the distorted cell without it, and moves with its band edge from r²SCAN to HSE06. Counted from the valence-band top, the runs put the level (+1/0) at 0.99 eV."]}, "run_times": {"this_property": ["Our DFT code, r²SCAN single point (18 atoms, 50 k-points): 16 s on 4 vCPUs (Intel Xeon).", "Our DFT code, HSE06 single point with band energies (18 atoms, 36 k-points, bands at 1 k-point): 44 s on 16 vCPUs (AMD EPYC).", "Our DFT code, r²SCAN single point with band energies (18 atoms, 108 k-points, bands at 4 k-points): 16 s on 4 vCPUs (AMD EPYC).", "Our DFT code, r²SCAN DFPT Γ-point phonons, permittivity and Born charges with their ground state (18 atoms, 50 k-points, further k-points of its own for the field's response): 2.3 min on 4 vCPUs (Intel Xeon Platinum 8259CL).", "pydefect, finite-size charge corrections, 19 runs: 2 to 4 s each on 4 vCPUs, summing to 46 s.", "Its runs, timed or not, include those on the perfect crystal, and any on an element, but not those behind its hull of competing phases."]}}